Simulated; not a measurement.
{"formula": "HoRu2SiC", "space_group": "Cmcm", "property": "Bader charges", "method": {"name": "r²SCAN, with Bader's analysis of the density", "program": "our DFT code", "known_error": "In our tests on ten compounds of lanthanides with 4f in the core, our DFT code's charge on the lanthanide was 0.03 to 0.08 e higher than VASP's, and no other element's differed by more."}, "notes": ["A Bader charge is not an oxidation state: in a salt it's usually smaller, and in an alloy it also counts how the atoms share the space.", "Our own script averages the atoms' charges, and gives any maximum of the density on a bond between two like atoms of a non-metal or metalloid to those atoms.", "Electrons between the atoms, as in an electride, count as an atom's unless the density has a maximum there.", "The remaining notes are on the crystal's structure and ground state.", "Ho is calculated as trivalent, with its 4f electrons held in the core, so their moment and levels are left out. Its PAW file is pslibrary's, regenerated with an added f projector that was set by agreement with VASP."], "values": {"mean_charges_e": {"Ho": 1.78, "Ru": -0.42, "Si": 0.23, "C": -1.17}, "mean_basin_volumes_Å3": {"Ho": 14.7, "Ru": 17.1, "Si": 13.1, "C": 12.0}}, "structure": {"cell": {"a": 3.772, "b": 11.056, "c": 7.097}, "sites": [["Ho", "4c", 0, 0.4524, 0.25], ["Ru", "8f", 0, 0.1637, 0.0565], ["Si", "4c", 0, 0.7309, 0.25], ["C", "4a", 0, 0, 0]], "relaxed_in": "r²SCAN", "starting_structure": "a calculated one from the Materials Project"}, "ground_state": {"method": "r²SCAN", "program": "our DFT code", "energy_above_hull_meV_per_atom": 0, "magnetic_order_without_4f_moments": "none"}, "run_times": {"this_property": ["Our DFT code, r²SCAN single point with Bader charges (10 atoms, 600 k-points): 44 s on 4 vCPUs (AMD EPYC)."]}}